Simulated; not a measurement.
{"formula": "SrPdAu4", "space_group": "F-43m", "property": "Bader charges", "method": {"name": "r²SCAN, with Bader's analysis of the density", "program": "our DFT code", "known_error": "In our tests on over 100 crystals, our DFT code's and VASP's mean charges of an element differed by 0.01 e in the median, and by about 0.3 e at most, in perchlorates, where our DFT code's match a calculation with all the electrons."}, "notes": ["A Bader charge is not an oxidation state: in a salt it's usually smaller, and in an alloy it also counts how the atoms share the space.", "Our own script averages the atoms' charges, and gives any maximum of the density on a bond between two like atoms of a non-metal or metalloid to those atoms.", "Electrons between the atoms, as in an electride, count as an atom's unless the density has a maximum there.", "The values leave out spin–orbit coupling."], "values": {"mean_charges_e": {"Sr": 1.45, "Pd": -0.25, "Au": -0.3}, "mean_basin_volumes_Å3": {"Sr": 16.8, "Pd": 21.9, "Au": 20.4}}, "structure": {"cell": {"a": 7.837}, "sites": [["Sr", "4a", 0, 0, 0], ["Pd", "4c", 0.25, 0.25, 0.25], ["Au", "16e", 0.6244, 0.6244, 0.6244]], "relaxed_in": "r²SCAN", "starting_structure": "a calculated one from the Alexandria database"}, "ground_state": {"method": "r²SCAN", "program": "our DFT code", "energy_above_hull_meV_per_atom": 98, "magnetic_order": "none"}, "notes_on_the_results": {"notes": ["The remaining notes are on the crystal's structure and ground state.", "The crystal lies 98 meV per atom above another structure of this formula, one built by analogy with a form of EuPdCu₄, in space group P-6m2."]}, "run_times": {"this_property": ["Our DFT code, r²SCAN single point with Bader charges (6 atoms, 9×9×9 k-mesh): 16 s on 4 vCPUs (Intel Xeon)."]}}